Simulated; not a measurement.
{"formula": "Sc6Te2Se", "space_group": "C2/m", "property": "relaxed structure and formation energy", "method": {"name": "r²SCAN", "program": "dft", "known_error": "On compounds other than oxides and halides in our tests, it missed measured formation enthalpies by 0.06 eV per atom and volumes by 1.6% on average. Its competing phases and elements may have used any of our builds. Put on one zero, their energies agreed within 0.13 meV per atom in nine of ten, but about one magnetic run in fifty ended in another state."}, "notes": ["A learned potential took the relaxation's first steps, and DFT finished it. No distortion of lower symmetry was looked for, except any that an order of spins or orbitals brings, so the crystal may be unstable against one.", "The values with spin–orbit coupling rest on a further run, with no atom moved. All the others leave it out.", "The hull is built from a list of measured and predicted phases of these elements, in the same method. Most of those were relaxed by a learned potential and then loosely by DFT, which in a few left the potential's cell as it was.", "In our tests the cohesive energies of 22 transition metals missed by 0.4 eV per atom on average, and a compound carries its elements' errors in proportion.", "The states at the Fermi level are averaged over about 0.1 eV.", "A label such as Sc1 counts that element's sites, in the structure's order.", "Our list of phases has no other structure of this formula, so none was compared."], "structure": {"cell": {"a": 11.52, "b": 3.858, "c": 9.245, "beta": 93.31}, "sites": [["Sc", "4i", 0.0482, 0, 0.2867], ["Sc", "4i", 0.3565, 0, 0.0603], ["Sc", "4i", 0.3627, 0, 0.4556], ["Te", "4i", 0.2533, 0, 0.747], ["Se", "2a", 0, 0, 0]], "relaxed_in": "r²SCAN", "before_relaxation": {"source": "a calculated one from the Alexandria database", "space_group": "C2/m", "cell": {"a": 11.492, "b": 3.866, "c": 9.283, "beta": 93.41}, "sites": [["Sc", "4i", 0.0465, 0, 0.2871], ["Sc", "4i", 0.3562, 0, 0.0609], ["Sc", "4i", 0.3636, 0, 0.4564], ["Te", "4i", 0.2533, 0, 0.7458], ["Se", "2a", 0, 0, 0]]}}, "values": {"formation_energy_eV_per_atom": -0.999, "energy_above_hull_meV_per_atom": 28, "cohesive_energy_eV_per_atom": 4.47, "band_gap_eV": 0.0, "states_at_fermi_level_per_eV_per_atom": 0.59, "unenhanced_sommerfeld_coefficient_mJ_per_K2_per_mol_of_atoms": 1.38, "density_g_per_cm3": 4.89, "volume_Å3_per_atom": 22.79, "magnetic_order": "none", "formation_energy_with_spin_orbit_eV_per_atom": -0.994, "band_gap_with_spin_orbit_eV": 0.0, "states_at_fermi_level_with_spin_orbit_per_eV_per_atom": 0.59, "dimensions_of_bonding": 3, "is_polar": false, "nearest_neighbours_Å": {"Sc–Se": 2.62, "Sc–Te": 2.95}, "neighbours": {"Sc1": "1 Se at 2.68 Å, 3 Te (2 at 3.02 and 1 at 3.47 Å) and 6 Sc (2 at 3.19, 2 at 3.33 and 2 at 3.53 Å)", "Sc2": "2 Se at 2.62 Å (95° apart), 3 Te (2 at 2.96 and 1 at 3.07 Å) and 6 Sc at 3.27 to 3.65 Å", "Sc3": "3 Te (2 at 2.95 and 1 at 3.04 Å) and 8 Sc at 3.19 to 3.65 Å", "Te": "9 Sc (8 at 2.95 to 3.07 and 1 at 3.47 Å)", "Se": "6 Sc (4 at 2.62 and 2 at 2.68 Å) [SeSc₆ octahedron, angles 83 to 97°]"}, "lowest_mixture_of_other_formulas": [{"formula": "Sc8Te3", "space_group": "C2/m", "share_of_atoms": 0.733, "formation_energy_eV_per_atom": -0.761, "structure_is_from": "the Materials Project"}, {"formula": "ScSe", "space_group": "P6_3/mmc", "share_of_atoms": 0.178, "formation_energy_eV_per_atom": -1.836, "structure_is_by_analogy": true}, {"formula": "Sc2TeSe", "space_group": "P6_3/mmc", "share_of_atoms": 0.089, "formation_energy_eV_per_atom": -1.611, "structure_is_by_analogy": true}], "energy_above_that_mixture_meV_per_atom": 28}, "notes_on_the_results": {"notes": ["Through its 3 Te and 1 Se, Sc1 shares edges with 6 Sc, and corners with 17 Sc (Sc–Te/Se–Sc 62 to 180°). Through its 3 Te and 2 Se, Sc2 shares edges with 11 Sc, and corners with 12 Sc (Sc–Se/Te–Sc 115 to 180°). Through its 3 Te, Sc3 shares edges with 4 Sc, and corners with 16 Sc (Sc–Te–Sc 62 to 138°).", "The formation energy is relative to hcp Sc (ferromagnetic in r²SCAN, unlike the real metal; the moments lower that metal by about 40 meV per Sc atom), trigonal Te and trigonal Se.", "The ScSe in the mixture lies 33 meV per atom below a measured form, which is in space group Fm-3m (COD 1537916).", "The relaxed crystal is itself among the listed phases, one from Alexandria.", "No lower state came from starting with parallel or opposed spins."]}, "run_times": {"relaxation_and_ground_state": ["The learned potential PET-MAD, first guess at the structure, which DFT may not use (9 atoms): 8 s on 4 vCPUs (Intel Xeon).", "r²SCAN single point, 5 runs: from 9 s (9 atoms, 192 k-points, light settings) to 57 s (18 atoms, 81 k-points, spin-polarised, light settings) on 4 vCPUs, summing to 2.0 min.", "r²SCAN single point, 7 runs: from 6 s (9 atoms, 162 k-points, spin-polarised, light settings) to 61 s (18 atoms, 96 k-points, spin-polarised, light settings) on 16 vCPUs, summing to 2.0 min.", "r²SCAN relaxation (9 atoms, 192 k-points, 6 steps): 50 s on 4 vCPUs (Intel Xeon Platinum 8488C).", "r²SCAN single point with band energies (9 atoms, 240 k-points, bands at 315 k-points): 61 s on 4 vCPUs (Intel Xeon 6975P-C).", "r²SCAN single point with density of states (9 atoms, 96 k-points, 768-point k-mesh for the density of states): 25 s on 4 vCPUs (Intel Xeon 6975P-C).", "r²SCAN+SOC single point with density of states (9 atoms, 96 k-points, 768-point k-mesh for the density of states): 60 s on 16 vCPUs (AMD EPYC).", "Together these used 66 vCPU-minutes."]}}